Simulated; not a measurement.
{"formula": "Sc2TiInN", "space_group": "P4/mmm", "property": "orbital make-up of the electronic states", "method": {"name": "r²SCAN, with Löwdin's projections of the states", "program": "our DFT code", "known_error": "In our tests on 61 crystals, our DFT code and VASP agreed within 0.05 eV on a centre and 1 point on a share nine times in ten, but another choice of orbitals often changes a share by 10 to 60% of itself, and typically moves a centre by 0.1 eV, or by 0.3 for an early metal's d and 0.7 for a metal's p."}, "notes": ["Our DFT code projects the states on free atoms' orbitals, made orthogonal by Löwdin's method, and our own script averages over energy, so counts and shares are approximate.", "A shell's centre is the mean energy of the middle 80% of its filled states, over all its element's atoms, and its marks are the means around their 10% and 90% points. Its count includes its share of the bonds, so a formally empty shell has one too.", "What a shell has below the lowest energy that is counted, as in the 2s bands of N, O and F, is left out, so its count can be short.", "Energies are from the Fermi level, and states are counted down to −12 eV, or −17 for In 5s. A shell may have gaps between its marks, so its centre is a mean and needn't be a level. Weight in a distant band can pull a mark far out, and the centre too.", "Densities of states are of both spins, and are converged to about 5%, except beside narrow peaks and in dips. Those at the Fermi level are averaged over about 0.1 eV, so beside a steep edge they take in its tail.", "The rest of the states lies in shells that aren't named, such as most elements' outer s, or in no orbital, as between the atoms. Most metals' empty p shells aren't projected on, so their neighbours' counts and shares take in part of that weight.", "The d shell of Sc is wide enough to take in part of the neighbours' states, so its weight in the filled states and at the Fermi level can be too high.", "These states are calculated without spin–orbit coupling, which would split In 5p.", "The remaining notes are on the crystal's structure and ground state.", "r²SCAN can give a metal moments that are too large, or that the real one lacks, and can choose the wrong order."], "values": {"filled_shells": {"Sc 3d": {"electrons_per_atom": 1.8, "centre_eV": -2.33, "lower_mark_eV": -5.6, "upper_mark_eV": -0.4}, "Ti 3d": {"electrons_per_atom": 2.7, "centre_eV": -1.86, "lower_mark_eV": -5.2, "upper_mark_eV": -0.3}, "In 5s": {"electrons_per_atom": 1.2, "centre_eV": -6.45, "lower_mark_eV": -7.4, "upper_mark_eV": -4.5}, "In 5p": {"electrons_per_atom": 2.8, "centre_eV": -2.25, "lower_mark_eV": -4.4, "upper_mark_eV": -1.4}, "N 2p": {"electrons_per_atom": 4.2, "centre_eV": -4.76, "lower_mark_eV": -5.9, "upper_mark_eV": -3.7}}, "states_at_the_fermi_level_per_eV_per_atom": 0.42, "mean_states_per_eV_per_atom_in_ranges_from_the_fermi_level": {"−1.5 to 0 eV": 0.42, "−0.3 to 0 eV": 0.38, "0 to 0.3 eV": 0.59, "0 to 1.5 eV": 0.88}, "shares_at_the_fermi_level_percent": {"Sc 3d": 51, "Ti 3d": 40, "In 5p": 2, "N 2p": 2, "the rest": 5}, "states_at_the_fermi_level_per_eV_per_atom_of_its_element": {"Sc 3d": 0.53, "Ti 3d": 0.83, "In 5s": 0.004, "In 5p": 0.043, "N 2p": 0.035}}, "structure": {"cell": {"a": 4.475, "c": 4.173}, "sites": [["Sc", "2e", 0, 0.5, 0.5], ["Ti", "1a", 0, 0, 0], ["In", "1c", 0.5, 0.5, 0], ["N", "1b", 0, 0, 0.5]], "relaxed_in": "r²SCAN", "starting_structure": "a calculated one from the Alexandria database"}, "ground_state": {"method": "r²SCAN", "program": "our DFT code", "energy_above_hull_meV_per_atom": 29, "magnetic_order": "antiferromagnetic"}, "notes_on_the_results": {"notes": ["Within 1.5 eV of the Fermi level the density of states, per eV and atom and averaged over about 0.1 eV, is highest (1.55) at +1.15 eV. It stays above half of that from +0.83 to +1.43 eV. Within 1.5 eV of the Fermi level it is lowest (0.23) at −0.85 eV."]}, "run_times": {"this_property": ["Our DFT code, r²SCAN single point with density of states (10 atoms, 324 k-points, 1,936-point k-mesh for the density of states, spin-polarised): 21 s on 16 vCPUs (AMD EPYC)."]}}